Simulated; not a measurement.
{"formula": "Ba4MgAu3", "space_group": "Pmm2", "property": "plasma frequency and Fermi velocity", "method": {"name": "r²SCAN", "program": "The DFT code and BoltzTraP2 26.3.1", "known_error": "In our tests on 28 metals, its plasma frequencies missed the measured ones by 13% in the median and were mostly too high, most of all in the magnets Fe and FeSn, at 1.7 and 2.6 times the measured."}, "notes": ["BoltzTraP2 interpolated the bands from 339 irreducible k-points. The sums over the Fermi surface are at 300 K, without spin–orbit coupling. The plasma frequency is Drude's, unscreened. All electrons are taken to have one mean free path λ, which isn't calculated. Correlations that make electrons heavier are left out."], "values": {"plasma_frequency_eV": 2.95, "rms_fermi_velocity_1e5_m_per_s": 4.13, "resistivity_times_mean_free_path_1e-16_ohm_m2": 25.1, "lowest_plasma_frequency_eV": 2.09, "highest_plasma_frequency_eV": 3.59, "resistivity_times_mean_free_path_along_best_axis_1e-16_ohm_m2": 17.1, "resistivity_times_mean_free_path_along_worst_axis_1e-16_ohm_m2": 52.5}, "structure": {"cell": {"a": 4.634, "b": 4.89, "c": 12.742}, "sites": [["Ba", "1a", 0, 0, 0], ["Ba", "1b", 0, 0.5, 0.2528], ["Ba", "1c", 0.5, 0, 0.4704], ["Ba", "1d", 0.5, 0.5, 0.7747], ["Mg", "1a", 0, 0, 0.6788], ["Au", "1b", 0, 0.5, 0.5685], ["Au", "1c", 0.5, 0, 0.2015], ["Au", "1d", 0.5, 0.5, 0.0509]], "relaxed_in": "r²SCAN", "starting_structure": "a calculated one from the Alexandria database"}, "ground_state": {"method": "r²SCAN", "program": "dft", "energy_above_hull_meV_per_atom": 46, "magnetic_order": "none"}, "notes_on_the_results": {"notes": ["The plasma frequency is 3.59 eV along b, 2.97 along a and 2.09 along c, with a root mean square of 2.95. On their own k-mesh, these sums have 0.70 states per eV and atom at the Fermi level.", "The resistivity times λ is 17.1 × 10⁻¹⁶ Ω m² along b, 24.0 along a and 52.5 along c, with a harmonic mean of 25.1."]}, "run_times": {"this_property": ["r²SCAN single point with band energies (8 atoms, 168 k-points, bands at 60 k-points): 36 s on 4 vCPUs (AMD EPYC).", "r²SCAN single point with band energies, 4 runs (8 atoms, 168 k-points): from 16 s (bands at 138 k-points) to 32 s (bands at 320 k-points) on 16 vCPUs (AMD EPYC), summing to 99 s.", "BoltzTraP2, band interpolation and Boltzmann transport, 3 runs (8 atoms, 6 bands): from 2 s (339 irreducible k-points) to 3 s (138 irreducible k-points) on 4 vCPUs (AMD EPYC), summing to 8 s.", "Together these used 29 vCPU-minutes."]}}